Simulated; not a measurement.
{"formula": "Cu2Sb", "space_group": "C2/m", "property": "optical response and colour of a metal", "method": {"name": "r²SCAN+rVV10", "program": "dft", "known_error": "In our tests on 21 metals, its reflectance near 633 nm missed the measured one by 4 percentage points in the median, but by 19 to 28 in copper, TiN and AuAl₂, and in an earlier test by 38 in VN."}, "notes": ["The spectrum is that of independent particles, without local fields or spin–orbit coupling. The free electrons' damping isn't calculated, but taken as 0.1 eV. The transitions between bands are smeared by 0.1 eV, and their lifetimes, which would smooth peaks and dips, are left out.", "A reflectance is a flat surface's at normal incidence, and the colour is that of its mirror reflection in daylight. They and ε are means over polarisations. The film is free-standing and has that mean ε, and the sunlight is AM1.5G. The sphere is far smaller than the wavelength, and a value for a range is a mean over photon energy.", "r²SCAN+rVV10 puts the filled d bands of Cu too high, so any transitions from them begin too low, in a true metal by some tenths of an eV.", "The lowest plasmon is taken as the first energy at which ε₁ rises through zero with an ε₂ under 2, or under 5 if that zero is sharp. The strongest peak of energy loss can lie far higher. Over 8 eV ε₁ often grazes zero, so the plasmon can be many eV wide, and another zero could have counted. Its energy hasn't been tested against measurement."], "caution": "The crystal's structure or ground state is in some doubt; see the notes after the results.", "structure": {"cell": {"a": 8.301, "b": 3.942, "c": 6.338, "beta": 104.1}, "sites": [["Cu", "4i", 0.1014, 0, 0.1847], ["Cu", "4i", 0.3833, 0, 0.0816], ["Sb", "4i", 0.1796, 0, 0.6771]], "relaxed_in": "r²SCAN+rVV10", "starting_structure": "a calculated one from the Alexandria database"}, "values": {"unscreened_plasma_energy_of_free_electrons_eV": 6.22, "least_unscreened_plasma_energy_over_polarisations_eV": 5.28, "polarisation_of_plasmon_and_onset": "in the direction in which the crystal conducts best", "lowest_plasmon_eV": 14.98, "interband_onset_eV": null, "reflectance_percent": {"450 nm": 60, "550 nm": 64, "633 nm": 68, "650 nm": 68}, "permittivity_at_633_nm": {"ε1": -13, "ε2": 19}, "interband_ε2": {"0.5 eV": 75, "0.75 eV": 61, "1 eV": 41, "1.25 eV": 31, "1.5 eV": 25, "2 eV": 18, "3 eV": 10, "5 eV": 7.4}, "plasmonic_quality_−ε1/ε2_at_633_nm": 0.69, "colour_CIELAB": {"L*": 84, "a*": 2, "b*": 5, "C*": 5}, "sunlight_absorbed_by_an_opaque_piece_percent": 30, "daylight_through_a_10_nm_film_percent": 26, "width_of_hyperbolic_range_eV": 0.0, "absorption_of_a_small_sphere_in_water_um2_per_um3": {"400 to 700 nm": 17, "700 to 1350 nm": 3.6}, "mean_interband_ε2_from_800_to_2500_nm": 45}, "ground_state": {"method": "r²SCAN+rVV10", "program": "dft", "energy_above_hull_meV_per_atom": 89, "magnetic_order": "none"}, "notes_on_the_results": {"notes": ["The free electrons' plasma energy is 6.22 eV (6.8 nearly perpendicular to the ab plane, 6.5 along b and 5.3 at 3° from a). The plasmon is given for light polarised in the direction in which the crystal conducts best. With the transitions between bands, the lowest plasmon lies at 14.98 eV, where that polarisation's ε₁ rises through zero and ε₂, with the free electrons' part, is 0.72.", "For light polarised in the direction in which the crystal conducts best, the ε₂ of the transitions between bands is already over 1 at 0.3 eV, the lowest energy that is looked at, so no onset is given. A clear window, in which it stays under 1 just above the plasmon, is looked for only where the plasmon lies under 5 eV.", "At 633 nm, by axis, ε is −22 + 23i at 33° from c, −9.7 + 16i along b and −7.5 + 18i at 18° from a. Depending on the polarisation, the reflectance runs from 64 to 75%, a contrast of 11 points.", "The absorption of a small sphere of it in water has no strong, clear peak between 0.5 and 5 eV, but rises to 73 μm² per μm³ by 5 eV. The sphere's plasmon needs ε₁ near −3.5 and a small ε₂.", "The remaining notes are on the crystal's structure and ground state.", "The crystal's strongest bonds, judged by their lengths, formed layers before its relaxation, and now form a three-dimensional network.", "Started from a learned potential's guess instead, DFT relaxes the crystal into another form, with space group R-3m and 18.33 Å³ per atom, which is 5 meV per atom lower.", "Another structure of this formula, a measured one (COD 9008317) in space group P4/nmm, lies 66 meV per atom below the crystal."]}, "run_times": {"this_property": ["r²SCAN+rVV10 single point with independent-particle optics (6 atoms, 576 k-points, 288-point k-mesh for the optics, 85 bands, k·p interpolation between the k-points): 1.9 min on 4 vCPUs (Intel Xeon)."]}}